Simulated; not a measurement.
{"formula": "Pd6GaAl2", "space_group": "P4_2/mnm", "property": "plasma frequency and Fermi velocity", "method": {"name": "r²SCAN", "program": "The DFT code and BoltzTraP2 26.3.1", "known_error": "In our tests on 28 metals, its plasma frequencies missed the measured ones by 13% in the median and were mostly too high, most of all in the magnets Fe and FeSn, at 1.7 and 2.6 times the measured."}, "notes": ["BoltzTraP2 interpolated the bands from 9600 irreducible k-points. The sums over the Fermi surface are at 300 K, without spin–orbit coupling. The plasma frequency is Drude's, unscreened. All electrons are taken to have one mean free path λ, which isn't calculated. Correlations that make electrons heavier are left out."], "structure": {"cell": {"a": 7.949, "c": 4.11}, "sites": [["Pd", "4f", 0.372, 0.372, 0], ["Pd", "8i", 0.0255, 0.3215, 0], ["Ga", "2a", 0, 0, 0], ["Al", "4g", 0.2985, 0.7015, 0]], "relaxed_in": "r²SCAN", "starting_structure": "a calculated one from the Alexandria database"}, "values": {"plasma_frequency_eV": 5.31, "rms_fermi_velocity_1e5_m_per_s": 6.73, "resistivity_times_mean_free_path_1e-16_ohm_m2": 13.3, "lowest_plasma_frequency_eV": 4.74, "highest_plasma_frequency_eV": 5.58, "resistivity_times_mean_free_path_along_best_axis_1e-16_ohm_m2": 12.8, "resistivity_times_mean_free_path_along_worst_axis_1e-16_ohm_m2": 14.4}, "ground_state": {"method": "r²SCAN", "program": "dft", "energy_above_hull_meV_per_atom": 48, "magnetic_order": "none"}, "notes_on_the_results": {"notes": ["The plasma frequency is 5.58 eV in the ab plane and 4.74 along c, with a root mean square of 5.31. On their own k-mesh, these sums have 0.34 states per eV and atom at the Fermi level.", "The resistivity times λ is 12.8 × 10⁻¹⁶ Ω m² in the ab plane and 14.4 along c, with a harmonic mean of 13.3."]}, "run_times": {"this_property": ["r²SCAN single point with band energies, 34 runs (18 atoms, 180 k-points): from 11 s (bands at 90 k-points) to 74 s (bands at 320 k-points) on 16 vCPUs, summing to 27 min.", "BoltzTraP2, band interpolation and Boltzmann transport, 5 runs (18 atoms, 10 bands): from 4 s (42 irreducible k-points) to 32 s (1,350 irreducible k-points) on 4 vCPUs (AMD EPYC), summing to 61 s.", "BoltzTraP2, band interpolation and Boltzmann transport, 2 runs (18 atoms, 10 bands): 79 s (3,510 irreducible k-points) and 7.9 min (9,600 irreducible k-points) on 32 vCPUs (AMD EPYC).", "Together these used 12 vCPU-hours."]}}